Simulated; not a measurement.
{"formula": "MgZnSeS", "space_group": "P3m1", "property": "Seebeck coefficient against doping and temperature", "of": {"carriers": "holes"}, "method": {"name": "Boltzmann equation at a constant relaxation time, on HSE06's bands with spin–orbit coupling, as our own script fitted them to its levels and r²SCAN's", "program": "The DFT code and BoltzTraP2 26.3.1", "known_error": "In our only tests with gaps over 1 eV in r²SCAN, on three oxides and TiCoSb, whose gaps reach 2.2 eV, it fell short of all 14 measured coefficients, typically by a third."}, "notes": ["BoltzTraP2 interpolated the bands from 141 k-points that symmetry leaves distinct, and misses further points near the edges by about 1 meV.", "Each mass is that of one parabolic band with as many holes and the same conductivity or Seebeck coefficient.", "The values without an axis are for grains of all orientations side by side.", "While one sign of carrier conducts, the coefficient depends on how the relaxation time changes with energy, and not on its length. The second set of values has scattering in proportion to the density of states, which in doped crystals missed measurements by more, nearly always falling short, and sometimes had the wrong sign.", "Doping only moves the Fermi level in the static crystal's bands, which is crude at 10²¹ per cm³. Phonon drag and polarons are left out, and whether the crystal can be so doped or so heated isn't calculated.", "The remaining notes are on the crystal's structure and ground state.", "The gap in r²SCAN is typically 20 to 30% too narrow, by our tests."], "caution": "Some of these results are doubtful; see the notes after them.", "values": {"net_doping_per_cm3": [1e+18, 1e+19, 1e+20, 1e+21], "seebeck_coefficient_microvolt_per_K": {"300 K": [466, 274, 118, 45], "600 K": [582, 386, 204, 85], "900 K": [654, 456, 267, 120]}, "seebeck_coefficient_with_scattering_by_density_of_states_microvolt_per_K": {"300 K": [388, 198, 55, 21], "600 K": [499, 303, 128, 43], "900 K": [568, 371, 186, 65]}, "seebeck_coefficient_by_axis_microvolt_per_K": {"a": {"300 K": [466, 274, 118, 45], "600 K": [581, 385, 203, 85], "900 K": [653, 455, 266, 118]}, "c": {"300 K": [465, 272, 116, 48], "600 K": [594, 398, 221, 97], "900 K": [682, 485, 298, 156]}}, "conductivity_over_relaxation_time_1e18_per_ohm_m_s": {"300 K": [0.047, 0.45, 3.7, 23], "600 K": [0.034, 0.34, 3.1, 23], "900 K": [0.029, 0.29, 2.8, 23]}, "conductivity_over_relaxation_time_by_axis_1e18_per_ohm_m_s": {"a": {"300 K": [0.068, 0.65, 5.3, 33], "600 K": [0.05, 0.49, 4.5, 33], "900 K": [0.042, 0.42, 4.0, 32]}, "c": {"300 K": [0.0047, 0.046, 0.36, 3.1], "600 K": [0.0036, 0.035, 0.33, 3.1], "900 K": [0.0033, 0.033, 0.32, 3.2]}}, "fermi_level_below_the_valence_band_top_eV": {"300 K": [-0.08, -0.01, 0.07, 0.28], "600 K": [-0.22, -0.1, 0.04, 0.27], "900 K": [-0.39, -0.21, -0.02, 0.25]}, "conductivity_mass_in_electron_masses": {"300 K": [0.6, 0.62, 0.77, 1.2], "600 K": [0.82, 0.83, 0.91, 1.2], "900 K": [0.97, 0.98, 1.0, 1.2]}, "seebeck_mass_in_electron_masses": {"300 K": [0.81, 0.83, 0.95, 1.5], "600 K": [0.99, 1.0, 1.1, 1.5], "900 K": [1.2, 1.2, 1.2, 1.5]}, "highest_power_factor_over_relaxation_time_1e10_W_per_m_K2_s": {"300 K": 5.1, "600 K": 17, "900 K": 32}, "doping_at_that_power_factor_per_cm3": {"300 K": 8e+19, "600 K": 1e+21, "900 K": 1e+21}, "seebeck_coefficient_at_that_power_factor_microvolt_per_K": {"300 K": 130, "600 K": 85, "900 K": 120}, "with_a_coefficient_of_at_least_100_microvolt_per_K": {"highest_power_factor_over_relaxation_time_1e10_W_per_m_K2_s": {"600 K": 16}, "doping_at_that_power_factor_per_cm3": {"600 K": 7e+20}, "seebeck_coefficient_at_that_power_factor_microvolt_per_K": {"600 K": 100}}, "gap_of_these_bands_eV": 2.96}, "structure": {"cell": {"a": 4.017, "c": 6.525}, "sites": [["Mg", "1a", 0, 0, 0], ["Zn", "1b", "1/3", "2/3", 0.4746], ["Se", "1a", 0, 0, 0.6025], ["S", "1b", "1/3", "2/3", 0.116]], "relaxed_in": "r²SCAN", "starting_structure": "a calculated one, made by putting other elements into a structure from the Materials Project or the Crystallography Open Database and relaxing it with the learned potential PET-OMat"}, "ground_state": {"method": "r²SCAN", "program": "dft", "energy_above_hull_meV_per_atom": 24, "magnetic_order": "none"}, "notes_on_the_results": {"notes": ["The bands are r²SCAN's, corrected by a fit to HSE06's own levels at 60 k-points. Near the edges the fit misses a point that is left out of it by about 1 meV, on average.", "The bands have a gap of 2.96 eV, against a gap of 2.47 eV in r²SCAN with spin–orbit coupling.", "Within 0.3 eV of their top, the valence bands have maxima at Γ (one valley) and at Γ (one valley, 0.18 eV lower).", "The highest power factor is sought among the dopings of 10¹⁷ to 10²¹ per cm³ that give the coefficient the carriers' own sign, and leave the Fermi level within 0.5 eV of the gap. At 600 and 900 K it is still rising at one of those limits. At 600 K its coefficient is under 100 μV/K in size, so the carriers' own conduction of heat would leave a poor thermoelectric."]}, "run_times": {"this_property": ["r²SCAN+SOC single point with band energies, 6 runs (4 atoms, 144 k-points): from 10 s (bands at 12 k-points) to 17 s (bands at 54 k-points) on 4 vCPUs (AMD EPYC), summing to 81 s.", "Gaussian-process model of a hybrid's correction to the bands, 3 runs: 1 to 2 s each on 4 vCPUs (AMD EPYC), summing to 4 s.", "HSE06+SOC single point with band energies, 2 runs (4 atoms, 75 k-points, light settings): 63 s (bands at 20 k-points) and 73 s (bands at 28 k-points) on 16 vCPUs (AMD EPYC).", "BoltzTraP2, band interpolation and Boltzmann transport (4 atoms, 8 bands, 141 irreducible k-points): 18 s on 4 vCPUs (AMD EPYC).", "BoltzTraP2, band interpolation and search for valleys (4 atoms, 8 bands, 141 irreducible k-points): 17 s on 4 vCPUs (AMD EPYC).", "Together these used 44 vCPU-minutes."]}}